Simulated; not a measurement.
{"material": "amorphous Si₀.₇Ta₀.₃O₁.₃₁N₀.₅₆ on GaN", "family": "amorphous insulators on GaN and silicon carbide", "design": {"channel": "GaN", "host": "Si", "guest": "Ta", "share": 0.3, "nitrogen": 0.3}, "what": "one periodic stack of amorphous Si₀.₇Ta₀.₃O₁.₃₁N₀.₅₆ and GaN(0001), with two interfaces", "formula": "Ga120Ta13H18N147O61Si30", "method": "Quenched from the melt with the learned potential PET-MAD, and partly relaxed in r²SCAN with the channel's inner planes held. The barriers use this stack's line-up, HSE06 edges for the channel, and dielectric-dependent PBE0 edges for the vibrating glass. The channel is two mirrored halves, whose backs are capped with hydrogen and face each other across a gap.", "check_against_measurements": {"summary": "Barriers for holes were compared with 18 photoemission values from three groups, mostly of simple oxides on GaN. A change of insulator within one group's values was 0.63 eV off, against 1.03 eV for predicting no change, but among the metal oxides alone it was hardly better than predicting no change. Barriers for electrons failed the same check (1.6 eV off, no better than no change), and oxynitrides, the interface's own dipole and the other properties are unchecked.", "properties": {"barrier for holes": {"bar": "missed, with an error in a change of 0.63 eV, where 0.5 was allowed and predicting no change gives 1.03", "least_change_taken_as_resolved": "0.65 eV"}}, "failed": {"barrier for electrons": "an error in a change of 1.63 eV, against a bar of 0.50 and 1.60 for predicting no change"}}, "known_limit": "Against 12 measured cases on GaN and SiC, ten of this method's conduction edges were within about 0.8 eV, as often high as low. MgO's was about 3 eV too low, and that of an oxide of Al and Ti 1.5 eV too high. So a change in the barrier for electrons between insulators was no better than predicting none.", "caveats": ["By our own rule, a cell is partly crystallised if its cations' strongest Bragg peak is over half a perfect crystal's. Glassy ones have 0.15 to 0.4 of it, and some lie between.", "The hybrid's gaps of these glasses can miss those of real films by about 2 eV either way. Silica's is 9.9 eV against a measured 8.9 (Afanas'ev and Stesmans, 2000), and MgO's barriers on GaN are 2.3 eV for holes and 0.1 for electrons, against a measured 1.2 and 2.8 (Supardan and colleagues, 2019)."], "against_photoemission": "This very pair wasn't compared. In the check's SiO₂ on GaN, the barrier for holes is within 0.1 eV of the median of 2 series of measurements (whose values span 1.2 eV). Nitrogen moves the valence edge, and this design may miss by another amount.", "quench_ps": 13.8, "partly_crystallised": false, "strongest_bragg_peak_of_the_cations": 0.175, "barriers_ev": {"electrons": 1.626, "holes": 0.781}, "r2scan_gap_at_one_k_point_ev": 1.607, "largest_force_left_ev_angstrom": 0.071, "structure_from_learned_potential": {"lattice_angstrom": [[9.567, 5.524, 0.0], [-9.567, 5.524, 0.0], [0.0, 0.0, 48.422]], "sites_fractional": [["Ga", 0.0057, 0.5022, 0.5792], ["Ga", 0.1708, 0.8352, 0.5777], ["Ga", 0.0058, 0.9987, 0.5824], ["Ga", 0.1627, 0.3267, 0.5766], ["Ga", 0.3408, 0.6671, 0.5772], ["Ga", 0.3315, 0.1697, 0.5771], ["Ga", 0.5045, 0.5023, 0.5805], ["Ga", 0.683, 0.837, 0.5828], ["Ga", 0.5026, 0.0063, 0.5789], ["Ga", 0.6687, 0.3343, 0.58], ["Ga", 0.8338, 0.6606, 0.5772], ["Ga", 0.8393, 0.1806, 0.5798], ["N", 0.1745, 0.6706, 0.566], ["N", 0.3329, 0.001, 0.5653], ["N", 0.161, 0.1607, 0.564], ["N", 0.3348, 0.4973, 0.5665], ["N", 0.5105, 0.8374, 0.5689], ["N", 0.5008, 0.3358, 0.5661], ["N", 0.6688, 0.6677, 0.566], ["N", 0.8412, 0.0091, 0.5686], ["N", 0.6668, 0.1687, 0.5656], ["N", 0.8377, 0.4973, 0.5655], ["N", 0.0023, 0.8309, 0.5661], ["N", 0.0035, 0.3395, 0.5641], ["Ga", 0.1667, 0.6665, 0.5254], ["Ga", 0.3332, 0.0002, 0.5252], ["Ga", 0.1648, 0.1648, 0.525], ["Ga", 0.3337, 0.4988, 0.5257], ["Ga", 0.5031, 0.8349, 0.5266], ["Ga", 0.5006, 0.3342, 0.5259], ["Ga", 0.6664, 0.667, 0.526], ["Ga", 0.8353, 0.0019, 0.5273], ["Ga", 0.6672, 0.1677, 0.5258], ["Ga", 0.8337, 0.4991, 0.5256], ["Ga", 0.0003, 0.834, 0.5258], ["Ga", 0.9996, 0.3338, 0.525], ["N", 0.0, 0.5, 0.5126], ["N", 0.1667, 0.8333, 0.5126], ["N", 0.0, 0.0, 0.5126], ["N", 0.1667, 0.3333, 0.5126], ["N", 0.3333, 0.6667, 0.5126], ["N", 0.3333, 0.1667, 0.5126], ["N", 0.5, 0.5, 0.5126], ["N", 0.6667, 0.8333, 0.5126], ["N", 0.5, 0.0, 0.5126], ["N", 0.6667, 0.3333, 0.5126], ["N", 0.8333, 0.6667, 0.5126], ["N", 0.8333, 0.1667, 0.5126], ["Ga", 0.0, 0.5, 0.4722], ["Ga", 0.1667, 0.8333, 0.4722], ["Ga", 0.0, 0.0, 0.4722], ["Ga", 0.1667, 0.3333, 0.4722], ["Ga", 0.3333, 0.6667, 0.4722], ["Ga", 0.3333, 0.1667, 0.4722], ["Ga", 0.5, 0.5, 0.4722], ["Ga", 0.6667, 0.8333, 0.4722], ["Ga", 0.5, 0.0, 0.4722], ["Ga", 0.6667, 0.3333, 0.4722], ["Ga", 0.8333, 0.6667, 0.4722], ["Ga", 0.8333, 0.1667, 0.4722], ["N", 0.1667, 0.6667, 0.4589], ["N", 0.3333, 1.0, 0.4589], ["N", 0.1667, 0.1667, 0.4589], ["N", 0.3333, 0.5, 0.4589], ["N", 0.5, 0.8333, 0.4589], ["N", 0.5, 0.3333, 0.4589], ["N", 0.6667, 0.6667, 0.4589], ["N", 0.8333, 1.0, 0.4589], ["N", 0.6667, 0.1667, 0.4589], ["N", 0.8333, 0.5, 0.4589], ["N", 0.0, 0.8333, 0.4589], ["N", 1.0, 0.3333, 0.4589], ["Ga", 0.1667, 0.6667, 0.4185], ["Ga", 0.3333, 1.0, 0.4185], ["Ga", 0.1667, 0.1667, 0.4185], ["Ga", 0.3333, 0.5, 0.4185], ["Ga", 0.5, 0.8333, 0.4185], ["Ga", 0.5, 0.3333, 0.4185], ["Ga", 0.6667, 0.6667, 0.4185], ["Ga", 0.8333, 1.0, 0.4185], ["Ga", 0.6667, 0.1667, 0.4185], ["Ga", 0.8333, 0.5, 0.4185], ["Ga", 0.0, 0.8333, 0.4185], ["Ga", 1.0, 0.3333, 0.4185], ["N", 0.0, 0.5, 0.4053], ["N", 0.1667, 0.8333, 0.4053], ["N", 0.0, 0.0, 0.4053], ["N", 0.1667, 0.3333, 0.4053], ["N", 0.3333, 0.6667, 0.4053], ["N", 0.3333, 0.1667, 0.4053], ["N", 0.5, 0.5, 0.4053], ["N", 0.6667, 0.8333, 0.4053], ["N", 0.5, 0.0, 0.4053], ["N", 0.6667, 0.3333, 0.4053], ["N", 0.8333, 0.6667, 0.4053], ["N", 0.8333, 0.1667, 0.4053], ["Ga", 0.0, 0.5, 0.3649], ["Ga", 0.1667, 0.8333, 0.3649], ["Ga", 0.0, 0.0, 0.3649], ["Ga", 0.1667, 0.3333, 0.3649], ["Ga", 0.3333, 0.6667, 0.3649], ["Ga", 0.3333, 0.1667, 0.3649], ["Ga", 0.5, 0.5, 0.3649], ["Ga", 0.6667, 0.8333, 0.3649], ["Ga", 0.5, 0.0, 0.3649], ["Ga", 0.6667, 0.3333, 0.3649], ["Ga", 0.8333, 0.6667, 0.3649], ["Ga", 0.8333, 0.1667, 0.3649], ["N", 0.1667, 0.6667, 0.3517], ["N", 0.3333, 1.0, 0.3517], ["N", 0.1667, 0.1667, 0.3517], ["N", 0.3333, 0.5, 0.3517], ["N", 0.5, 0.8333, 0.3517], ["N", 0.5, 0.3333, 0.3517], ["N", 0.6667, 0.6667, 0.3517], ["N", 0.8333, 1.0, 0.3517], ["N", 0.6667, 0.1667, 0.3517], ["N", 0.8333, 0.5, 0.3517], ["N", 0.0, 0.8333, 0.3517], ["N", 1.0, 0.3333, 0.3517], ["H", 0.3333, 1.0, 0.3306], ["H", 0.1667, 0.1667, 0.3306], ["H", 0.3333, 0.5, 0.3306], ["H", 0.5, 0.8333, 0.3306], ["H", 0.6667, 0.6667, 0.3306], ["H", 0.6667, 0.1667, 0.3306], ["H", 0.8333, 0.5, 0.3306], ["H", 0.0, 0.8333, 0.3306], ["H", 1.0, 0.3333, 0.3306], ["Ga", 0.9892, 0.4935, 0.999], ["Ga", 0.1686, 0.837, 0.9975], ["Ga", 0.0081, 0.0092, 0.0005], ["Ga", 0.1687, 0.3401, 0.0004], ["Ga", 0.3488, 0.6735, 0.0001], ["Ga", 0.3406, 0.17, 0.0061], ["Ga", 0.494, 0.4938, 0.9964], ["Ga", 0.6609, 0.8267, 0.9998], ["Ga", 0.5047, 0.0132, 0.0013], ["Ga", 0.6939, 0.3458, 0.9986], ["Ga", 0.8275, 0.6716, 0.0028], ["Ga", 0.8295, 0.1712, 0.0008], ["N", 0.1698, 0.6658, 0.0092], ["N", 0.332, 0.9996, 0.0141], ["N", 0.1754, 0.1751, 0.0136], ["N", 0.3375, 0.5024, 0.0136], ["N", 0.5053, 0.8469, 0.0142], ["N", 0.5128, 0.3359, 0.011], ["N", 0.6561, 0.6589, 0.0132], ["N", 0.8353, 0.0046, 0.0127], ["N", 0.6712, 0.1744, 0.015], ["N", 0.8396, 0.5172, 0.0163], ["N", 0.0012, 0.8374, 0.0118], ["N", 0.0004, 0.3323, 0.0134], ["Ga", 0.1668, 0.666, 0.0521], ["Ga", 0.3332, 0.9985, 0.0545], ["Ga", 0.1666, 0.1679, 0.0544], ["Ga", 0.3346, 0.5004, 0.0535], ["Ga", 0.5012, 0.8353, 0.054], ["Ga", 0.5046, 0.3366, 0.0531], ["Ga", 0.6646, 0.6651, 0.0536], ["Ga", 0.8331, 0.0008, 0.0531], ["Ga", 0.6678, 0.1679, 0.0544], ["Ga", 0.8339, 0.5015, 0.055], ["Ga", 0.0004, 0.8336, 0.0533], ["Ga", 0.9997, 0.333, 0.0536], ["N", 0.0, 0.5, 0.0669], ["N", 0.1667, 0.8333, 0.0669], ["N", 0.0, 0.0, 0.0669], ["N", 0.1667, 0.3333, 0.0669], ["N", 0.3333, 0.6667, 0.0669], ["N", 0.3333, 0.1667, 0.0669], ["N", 0.5, 0.5, 0.0669], ["N", 0.6667, 0.8333, 0.0669], ["N", 0.5, 0.0, 0.0669], ["N", 0.6667, 0.3333, 0.0669], ["N", 0.8333, 0.6667, 0.0669], ["N", 0.8333, 0.1667, 0.0669], ["Ga", 0.0, 0.5, 0.1073], ["Ga", 0.1667, 0.8333, 0.1073], ["Ga", 0.0, 0.0, 0.1073], ["Ga", 0.1667, 0.3333, 0.1073], ["Ga", 0.3333, 0.6667, 0.1073], ["Ga", 0.3333, 0.1667, 0.1073], ["Ga", 0.5, 0.5, 0.1073], ["Ga", 0.6667, 0.8333, 0.1073], ["Ga", 0.5, 0.0, 0.1073], ["Ga", 0.6667, 0.3333, 0.1073], ["Ga", 0.8333, 0.6667, 0.1073], ["Ga", 0.8333, 0.1667, 0.1073], ["N", 0.1667, 0.6667, 0.1205], ["N", 0.3333, 1.0, 0.1205], ["N", 0.1667, 0.1667, 0.1205], ["N", 0.3333, 0.5, 0.1205], ["N", 0.5, 0.8333, 0.1205], ["N", 0.5, 0.3333, 0.1205], ["N", 0.6667, 0.6667, 0.1205], ["N", 0.8333, 1.0, 0.1205], ["N", 0.6667, 0.1667, 0.1205], ["N", 0.8333, 0.5, 0.1205], ["N", 0.0, 0.8333, 0.1205], ["N", 1.0, 0.3333, 0.1205], ["Ga", 0.1667, 0.6667, 0.1609], ["Ga", 0.3333, 1.0, 0.1609], ["Ga", 0.1667, 0.1667, 0.1609], ["Ga", 0.3333, 0.5, 0.1609], ["Ga", 0.5, 0.8333, 0.1609], ["Ga", 0.5, 0.3333, 0.1609], ["Ga", 0.6667, 0.6667, 0.1609], ["Ga", 0.8333, 1.0, 0.1609], ["Ga", 0.6667, 0.1667, 0.1609], ["Ga", 0.8333, 0.5, 0.1609], ["Ga", 0.0, 0.8333, 0.1609], ["Ga", 1.0, 0.3333, 0.1609], ["N", 0.0, 0.5, 0.1741], ["N", 0.1667, 0.8333, 0.1741], ["N", 0.0, 0.0, 0.1741], ["N", 0.1667, 0.3333, 0.1741], ["N", 0.3333, 0.6667, 0.1741], ["N", 0.3333, 0.1667, 0.1741], ["N", 0.5, 0.5, 0.1741], ["N", 0.6667, 0.8333, 0.1741], ["N", 0.5, 0.0, 0.1741], ["N", 0.6667, 0.3333, 0.1741], ["N", 0.8333, 0.6667, 0.1741], ["N", 0.8333, 0.1667, 0.1741], ["Ga", 0.0, 0.5, 0.2145], ["Ga", 0.1667, 0.8333, 0.2145], ["Ga", 0.0, 0.0, 0.2145], ["Ga", 0.1667, 0.3333, 0.2145], ["Ga", 0.3333, 0.6667, 0.2145], ["Ga", 0.3333, 0.1667, 0.2145], ["Ga", 0.5, 0.5, 0.2145], ["Ga", 0.6667, 0.8333, 0.2145], ["Ga", 0.5, 0.0, 0.2145], ["Ga", 0.6667, 0.3333, 0.2145], ["Ga", 0.8333, 0.6667, 0.2145], ["Ga", 0.8333, 0.1667, 0.2145], ["N", 0.1667, 0.6667, 0.2278], ["N", 0.3333, 1.0, 0.2278], ["N", 0.1667, 0.1667, 0.2278], ["N", 0.3333, 0.5, 0.2278], ["N", 0.5, 0.8333, 0.2278], ["N", 0.5, 0.3333, 0.2278], ["N", 0.6667, 0.6667, 0.2278], ["N", 0.8333, 1.0, 0.2278], ["N", 0.6667, 0.1667, 0.2278], ["N", 0.8333, 0.5, 0.2278], ["N", 0.0, 0.8333, 0.2278], ["N", 1.0, 0.3333, 0.2278], ["H", 0.3333, 1.0, 0.2488], ["H", 0.1667, 0.1667, 0.2488], ["H", 0.3333, 0.5, 0.2488], ["H", 0.5, 0.8333, 0.2488], ["H", 0.6667, 0.6667, 0.2488], ["H", 0.6667, 0.1667, 0.2488], ["H", 0.8333, 0.5, 0.2488], ["H", 0.0, 0.8333, 0.2488], ["H", 1.0, 0.3333, 0.2488], ["O", 0.7494, 0.1593, 0.7174], ["Ta", 0.819, 0.3449, 0.6974], ["Si", 0.9172, 0.3753, 0.6353], ["O", 0.483, 0.049, 0.6146], ["Si", 0.1851, 0.66, 0.6308], ["Si", 0.9986, 0.903, 0.8867], ["N", 0.8191, 0.7103, 0.6629], ["N", 0.0597, 0.9056, 0.7003], ["O", 0.4969, 0.1483, 0.702], ["Si", 0.3026, 0.4218, 0.9418], ["Ta", 0.1221, 0.4027, 0.8379], ["O", 0.4267, 0.9036, 0.6593], ["O", 0.1863, 0.3158, 0.8629], ["O", 0.203, 0.6664, 0.6639], ["O", 0.7441, 0.5562, 0.9548], ["N", 0.2836, 0.9757, 0.7445], ["O", 0.2818, 0.1989, 0.7667], ["O", 0.6546, 0.3957, 0.6144], ["O", 0.7543, 0.0845, 0.9606], ["Si", 0.1934, 0.2167, 0.8859], ["Si", 0.4859, 0.7141, 0.9366], ["O", 0.6969, 0.3158, 0.8702], ["Si", 0.1442, 0.896, 0.8299], ["Si", 0.1288, 0.3085, 0.644], ["O", 0.7639, 0.8228, 0.9684], ["N", 0.0075, 0.1955, 0.7155], ["N", 0.4959, 0.4426, 0.7425], ["O", 0.3243, 0.1875, 0.8781], ["Ta", 0.5845, 0.9209, 0.8531], ["N", 0.7311, 0.2807, 0.8132], ["Ta", 0.6882, 0.5296, 0.7389], ["N", 0.9513, 0.3626, 0.8486], ["O", 0.2808, 0.7158, 0.7886], ["N", 0.2623, 0.2884, 0.9179], ["Si", 0.7163, 0.3363, 0.9035], ["N", 0.8006, 0.7367, 0.7246], ["Si", 0.3235, 0.3175, 0.7418], ["O", 0.2294, 0.7746, 0.9163], ["O", 0.5221, 0.0817, 0.9657], ["O", 0.011, 0.6572, 0.9522], ["Si", 0.8595, 0.8064, 0.6315], ["O", 0.0995, 0.2844, 0.6118], ["O", 0.2862, 0.1831, 0.6123], ["Ta", 0.3808, 0.7558, 0.6844], ["Si", 0.7131, 0.7942, 0.8982], ["O", 0.121, 0.3678, 0.7999], ["O", 0.8264, 0.9835, 0.7483], ["Si", 0.0873, 0.3717, 0.7671], ["O", 0.038, 0.0616, 0.963], ["O", 0.5224, 0.7178, 0.7837], ["N", 0.7283, 0.4259, 0.713], ["O", 0.4798, 0.8971, 0.7111], ["O", 0.164, 0.7644, 0.8333], ["O", 0.6175, 0.5866, 0.8263], ["N", 0.6085, 0.6683, 0.9222], ["Ta", 0.0709, 0.1004, 0.6949], ["Si", 0.4523, 0.8157, 0.7868], ["O", 0.178, 0.3773, 0.9635], ["Si", 0.2122, 0.0345, 0.7708], ["O", 0.5885, 0.1944, 0.7583], ["O", 0.229, 0.8218, 0.6196], ["O", 0.098, 0.5191, 0.7586], ["O", 0.7719, 0.4856, 0.7696], ["Si", 0.2821, 0.7316, 0.8224], ["Si", 0.8629, 0.8588, 0.7505], ["O", 0.9987, 0.3227, 0.6566], ["N", 0.0235, 0.9476, 0.6211], ["O", 0.8324, 0.6613, 0.6152], ["Si", 0.1218, 0.799, 0.9357], ["Ta", 0.8559, 0.9892, 0.9495], ["N", 0.8093, 0.9507, 0.9134], ["O", 0.3374, 0.5738, 0.9278], ["O", 0.2529, 0.5962, 0.84], ["Si", 0.1174, 0.5858, 0.7284], ["O", 0.8243, 0.2605, 0.6126], ["Si", 0.4078, 0.5794, 0.6377], ["N", 0.5354, 0.39, 0.6671], ["Si", 0.6043, 0.5205, 0.9361], ["Si", 0.7748, 0.2744, 0.8464], ["O", 0.0018, 0.4665, 0.7082], ["Si", 0.3862, 0.897, 0.9084], ["Ta", 0.3982, 0.2169, 0.6814], ["O", 0.0448, 0.9264, 0.7539], ["O", 0.6629, 0.1764, 0.9176], ["Ta", 0.7595, 0.3088, 0.7768], ["N", 0.2794, 0.2234, 0.7107], ["O", 0.2753, 0.4473, 0.6511], ["O", 0.1996, 0.9004, 0.9617], ["O", 0.8367, 0.783, 0.8813], ["N", 0.4548, 0.861, 0.8217], ["N", 0.8659, 0.4632, 0.9138], ["N", 0.1427, 0.1762, 0.6582], ["Si", 0.6128, 0.0604, 0.942], ["O", 0.4316, 0.9071, 0.8764], ["O", 0.8749, 0.9537, 0.6853], ["Ta", 0.4818, 0.0374, 0.7347], ["O", 0.0523, 0.8625, 0.9144], ["O", 0.2688, 0.6401, 0.7146], ["O", 0.7441, 0.8432, 0.6188], ["O", 0.4766, 0.6808, 0.665], ["N", 0.4566, 0.442, 0.957], ["O", 0.715, 0.1075, 0.8551], ["Ta", 0.3996, 0.221, 0.9139], ["Si", 0.867, 0.5065, 0.946], ["N", 0.036, 0.528, 0.6185], ["N", 0.9069, 0.2575, 0.7633], ["O", 0.082, 0.7111, 0.7309], ["O", 0.8099, 0.7688, 0.7788], ["N", 0.5829, 0.3793, 0.9139], ["O", 0.5074, 0.5537, 0.618], ["N", 0.187, 0.9898, 0.8034], ["N", 0.5102, 0.8844, 0.9289], ["O", 0.4813, 0.7087, 0.9705], ["O", 0.0505, 0.0698, 0.8878], ["O", 0.2132, 0.3705, 0.7502], ["O", 0.3285, 0.6523, 0.6184], ["Si", 0.8696, 0.1421, 0.7359], ["O", 0.5115, 0.9355, 0.7645], ["Ta", 0.6701, 0.7349, 0.8064], ["Si", 0.8766, 0.8098, 0.692], ["Si", 0.1771, 0.0777, 0.6348], ["O", 0.3838, 0.0428, 0.9162], ["O", 0.5995, 0.7922, 0.8765], ["O", 0.7119, 0.8893, 0.8283], ["Ta", 0.7059, 0.4948, 0.6471], ["Si", 0.1229, 0.8716, 0.7284], ["N", 0.295, 0.0506, 0.6546], ["Si", 0.3655, 0.9672, 0.637], ["N", 0.8445, 0.3903, 0.9716], ["N", 0.8136, 0.4012, 0.6589], ["O", 0.0757, 0.903, 0.8577]]}, "structure_after_r2scan": {"lattice_angstrom": [[9.567, 5.524, 0.0], [-9.567, 5.524, 0.0], [0.0, 0.0, 48.422]], "sites_fractional": [["Ga", 0.9998, 0.4974, 0.5795], ["Ga", 0.1666, 0.8311, 0.5778], ["Ga", 0.0007, 0.9942, 0.5828], ["Ga", 0.1581, 0.3229, 0.5769], ["Ga", 0.3357, 0.6629, 0.5776], ["Ga", 0.3264, 0.1652, 0.5775], ["Ga", 0.4998, 0.4988, 0.5805], ["Ga", 0.6769, 0.8325, 0.5824], ["Ga", 0.4979, 0.0026, 0.5796], ["Ga", 0.6633, 0.3307, 0.5799], ["Ga", 0.8294, 0.6569, 0.577], ["Ga", 0.8343, 0.1758, 0.58], ["N", 0.1696, 0.6661, 0.5662], ["N", 0.3293, 0.9973, 0.5655], ["N", 0.1569, 0.1575, 0.5642], ["N", 0.3304, 0.4941, 0.5665], ["N", 0.5051, 0.8335, 0.569], ["N", 0.4954, 0.3321, 0.5662], ["N", 0.6639, 0.6637, 0.5658], ["N", 0.8368, 0.005, 0.5686], ["N", 0.6619, 0.1648, 0.5658], ["N", 0.833, 0.4933, 0.5655], ["N", 0.9986, 0.8276, 0.566], ["N", 0.9989, 0.3354, 0.5644], ["Ga", 0.1663, 0.6661, 0.5256], ["Ga", 0.3329, 0.9999, 0.5255], ["Ga", 0.1644, 0.1646, 0.5252], ["Ga", 0.3332, 0.4984, 0.5259], ["Ga", 0.5024, 0.8344, 0.5268], ["Ga", 0.4997, 0.3338, 0.5261], ["Ga", 0.6657, 0.6665, 0.5259], ["Ga", 0.8349, 0.0015, 0.5274], ["Ga", 0.6665, 0.1671, 0.526], ["Ga", 0.8333, 0.4986, 0.5257], ["Ga", 0.0, 0.8337, 0.5258], ["Ga", 0.9992, 0.3335, 0.5252], ["N", 0.0, 0.5, 0.5126], ["N", 0.1667, 0.8333, 0.5126], ["N", 0.0, 0.0, 0.5126], ["N", 0.1667, 0.3333, 0.5126], ["N", 0.3333, 0.6667, 0.5126], ["N", 0.3333, 0.1667, 0.5126], ["N", 0.5, 0.5, 0.5126], ["N", 0.6667, 0.8333, 0.5126], ["N", 0.5, 0.0, 0.5126], ["N", 0.6667, 0.3333, 0.5126], ["N", 0.8333, 0.6667, 0.5126], ["N", 0.8333, 0.1667, 0.5126], ["Ga", 0.0, 0.5, 0.4722], ["Ga", 0.1667, 0.8333, 0.4722], ["Ga", 0.0, 0.0, 0.4722], ["Ga", 0.1667, 0.3333, 0.4722], ["Ga", 0.3333, 0.6667, 0.4722], ["Ga", 0.3333, 0.1667, 0.4722], ["Ga", 0.5, 0.5, 0.4722], ["Ga", 0.6667, 0.8333, 0.4722], ["Ga", 0.5, 0.0, 0.4722], ["Ga", 0.6667, 0.3333, 0.4722], ["Ga", 0.8333, 0.6667, 0.4722], ["Ga", 0.8333, 0.1667, 0.4722], ["N", 0.1667, 0.6667, 0.4589], ["N", 0.3333, 1.0, 0.4589], ["N", 0.1667, 0.1667, 0.4589], ["N", 0.3333, 0.5, 0.4589], ["N", 0.5, 0.8333, 0.4589], ["N", 0.5, 0.3333, 0.4589], ["N", 0.6667, 0.6667, 0.4589], ["N", 0.8333, 1.0, 0.4589], ["N", 0.6667, 0.1667, 0.4589], ["N", 0.8333, 0.5, 0.4589], ["N", 0.0, 0.8333, 0.4589], ["N", 1.0, 0.3333, 0.4589], ["Ga", 0.1667, 0.6667, 0.4185], ["Ga", 0.3333, 1.0, 0.4185], ["Ga", 0.1667, 0.1667, 0.4185], ["Ga", 0.3333, 0.5, 0.4185], ["Ga", 0.5, 0.8333, 0.4185], ["Ga", 0.5, 0.3333, 0.4185], ["Ga", 0.6667, 0.6667, 0.4185], ["Ga", 0.8333, 1.0, 0.4185], ["Ga", 0.6667, 0.1667, 0.4185], ["Ga", 0.8333, 0.5, 0.4185], ["Ga", 0.0, 0.8333, 0.4185], ["Ga", 1.0, 0.3333, 0.4185], ["N", 0.0, 0.5, 0.4053], ["N", 0.1667, 0.8333, 0.4053], ["N", 0.0, 0.0, 0.4053], ["N", 0.1667, 0.3333, 0.4053], ["N", 0.3333, 0.6667, 0.4053], ["N", 0.3333, 0.1667, 0.4053], ["N", 0.5, 0.5, 0.4053], ["N", 0.6667, 0.8333, 0.4053], ["N", 0.5, 0.0, 0.4053], ["N", 0.6667, 0.3333, 0.4053], ["N", 0.8333, 0.6667, 0.4053], ["N", 0.8333, 0.1667, 0.4053], ["Ga", 0.0, 0.5, 0.3649], ["Ga", 0.1667, 0.8333, 0.3649], ["Ga", 0.0, 0.0, 0.3649], ["Ga", 0.1667, 0.3333, 0.3649], ["Ga", 0.3333, 0.6667, 0.3649], ["Ga", 0.3333, 0.1667, 0.3649], ["Ga", 0.5, 0.5, 0.3649], ["Ga", 0.6667, 0.8333, 0.3649], ["Ga", 0.5, 0.0, 0.3649], ["Ga", 0.6667, 0.3333, 0.3649], ["Ga", 0.8333, 0.6667, 0.3649], ["Ga", 0.8333, 0.1667, 0.3649], ["N", 0.1667, 0.6667, 0.3517], ["N", 0.3333, 1.0, 0.3517], ["N", 0.1667, 0.1667, 0.3517], ["N", 0.3333, 0.5, 0.3517], ["N", 0.5, 0.8333, 0.3517], ["N", 0.5, 0.3333, 0.3517], ["N", 0.6667, 0.6667, 0.3517], ["N", 0.8333, 1.0, 0.3517], ["N", 0.6667, 0.1667, 0.3517], ["N", 0.8333, 0.5, 0.3517], ["N", 0.0, 0.8333, 0.3517], ["N", 1.0, 0.3333, 0.3517], ["H", 0.3333, 1.0, 0.3306], ["H", 0.1667, 0.1667, 0.3306], ["H", 0.3333, 0.5, 0.3306], ["H", 0.5, 0.8333, 0.3306], ["H", 0.6667, 0.6667, 0.3306], ["H", 0.6667, 0.1667, 0.3306], ["H", 0.8333, 0.5, 0.3306], ["H", 0.0, 0.8333, 0.3306], ["H", 1.0, 0.3333, 0.3306], ["Ga", 0.9878, 0.4909, 0.9993], ["Ga", 0.1658, 0.8333, 0.9977], ["Ga", 0.0095, 0.009, 0.0008], ["Ga", 0.1647, 0.3361, 0.0014], ["Ga", 0.3482, 0.6694, 0.0007], ["Ga", 0.3404, 0.1699, 0.0056], ["Ga", 0.4904, 0.4895, 0.9969], ["Ga", 0.6594, 0.821, 0.0007], ["Ga", 0.5025, 0.0085, 0.0014], ["Ga", 0.6909, 0.3446, 0.9995], ["Ga", 0.8256, 0.6778, 0.0008], ["Ga", 0.8288, 0.1835, 0.9966], ["N", 0.1695, 0.6635, 0.0093], ["N", 0.3299, 0.9978, 0.0136], ["N", 0.1748, 0.1732, 0.014], ["N", 0.3342, 0.4982, 0.0139], ["N", 0.5033, 0.8425, 0.0142], ["N", 0.5117, 0.3346, 0.0121], ["N", 0.6519, 0.6538, 0.0145], ["N", 0.8338, 0.005, 0.0111], ["N", 0.6672, 0.1704, 0.0148], ["N", 0.8391, 0.5205, 0.0149], ["N", 0.002, 0.8375, 0.0125], ["N", 0.9999, 0.3318, 0.0144], ["Ga", 0.1666, 0.6654, 0.0521], ["Ga", 0.3328, 0.9984, 0.0541], ["Ga", 0.1666, 0.1676, 0.0545], ["Ga", 0.3343, 0.4998, 0.0537], ["Ga", 0.501, 0.835, 0.0541], ["Ga", 0.5043, 0.3361, 0.0533], ["Ga", 0.6646, 0.6644, 0.054], ["Ga", 0.833, 0.0019, 0.0522], ["Ga", 0.6679, 0.1674, 0.054], ["Ga", 0.834, 0.5028, 0.054], ["Ga", 1.0, 0.8331, 0.0531], ["Ga", 0.9989, 0.3322, 0.0538], ["N", 0.0, 0.5, 0.0669], ["N", 0.1667, 0.8333, 0.0669], ["N", 0.0, 0.0, 0.0669], ["N", 0.1667, 0.3333, 0.0669], ["N", 0.3333, 0.6667, 0.0669], ["N", 0.3333, 0.1667, 0.0669], ["N", 0.5, 0.5, 0.0669], ["N", 0.6667, 0.8333, 0.0669], ["N", 0.5, 0.0, 0.0669], ["N", 0.6667, 0.3333, 0.0669], ["N", 0.8333, 0.6667, 0.0669], ["N", 0.8333, 0.1667, 0.0669], ["Ga", 0.0, 0.5, 0.1073], ["Ga", 0.1667, 0.8333, 0.1073], ["Ga", 0.0, 0.0, 0.1073], ["Ga", 0.1667, 0.3333, 0.1073], ["Ga", 0.3333, 0.6667, 0.1073], ["Ga", 0.3333, 0.1667, 0.1073], ["Ga", 0.5, 0.5, 0.1073], ["Ga", 0.6667, 0.8333, 0.1073], ["Ga", 0.5, 0.0, 0.1073], ["Ga", 0.6667, 0.3333, 0.1073], ["Ga", 0.8333, 0.6667, 0.1073], ["Ga", 0.8333, 0.1667, 0.1073], ["N", 0.1667, 0.6667, 0.1205], ["N", 0.3333, 1.0, 0.1205], ["N", 0.1667, 0.1667, 0.1205], ["N", 0.3333, 0.5, 0.1205], ["N", 0.5, 0.8333, 0.1205], ["N", 0.5, 0.3333, 0.1205], ["N", 0.6667, 0.6667, 0.1205], ["N", 0.8333, 1.0, 0.1205], ["N", 0.6667, 0.1667, 0.1205], ["N", 0.8333, 0.5, 0.1205], ["N", 0.0, 0.8333, 0.1205], ["N", 1.0, 0.3333, 0.1205], ["Ga", 0.1667, 0.6667, 0.1609], ["Ga", 0.3333, 1.0, 0.1609], ["Ga", 0.1667, 0.1667, 0.1609], ["Ga", 0.3333, 0.5, 0.1609], ["Ga", 0.5, 0.8333, 0.1609], ["Ga", 0.5, 0.3333, 0.1609], ["Ga", 0.6667, 0.6667, 0.1609], ["Ga", 0.8333, 1.0, 0.1609], ["Ga", 0.6667, 0.1667, 0.1609], ["Ga", 0.8333, 0.5, 0.1609], ["Ga", 0.0, 0.8333, 0.1609], ["Ga", 1.0, 0.3333, 0.1609], ["N", 0.0, 0.5, 0.1741], ["N", 0.1667, 0.8333, 0.1741], ["N", 0.0, 0.0, 0.1741], ["N", 0.1667, 0.3333, 0.1741], ["N", 0.3333, 0.6667, 0.1741], ["N", 0.3333, 0.1667, 0.1741], ["N", 0.5, 0.5, 0.1741], ["N", 0.6667, 0.8333, 0.1741], ["N", 0.5, 0.0, 0.1741], ["N", 0.6667, 0.3333, 0.1741], ["N", 0.8333, 0.6667, 0.1741], ["N", 0.8333, 0.1667, 0.1741], ["Ga", 0.0, 0.5, 0.2145], ["Ga", 0.1667, 0.8333, 0.2145], ["Ga", 0.0, 0.0, 0.2145], ["Ga", 0.1667, 0.3333, 0.2145], ["Ga", 0.3333, 0.6667, 0.2145], ["Ga", 0.3333, 0.1667, 0.2145], ["Ga", 0.5, 0.5, 0.2145], ["Ga", 0.6667, 0.8333, 0.2145], ["Ga", 0.5, 0.0, 0.2145], ["Ga", 0.6667, 0.3333, 0.2145], ["Ga", 0.8333, 0.6667, 0.2145], ["Ga", 0.8333, 0.1667, 0.2145], ["N", 0.1667, 0.6667, 0.2278], ["N", 0.3333, 1.0, 0.2278], ["N", 0.1667, 0.1667, 0.2278], ["N", 0.3333, 0.5, 0.2278], ["N", 0.5, 0.8333, 0.2278], ["N", 0.5, 0.3333, 0.2278], ["N", 0.6667, 0.6667, 0.2278], ["N", 0.8333, 1.0, 0.2278], ["N", 0.6667, 0.1667, 0.2278], ["N", 0.8333, 0.5, 0.2278], ["N", 0.0, 0.8333, 0.2278], ["N", 1.0, 0.3333, 0.2278], ["H", 0.3333, 1.0, 0.2488], ["H", 0.1667, 0.1667, 0.2488], ["H", 0.3333, 0.5, 0.2488], ["H", 0.5, 0.8333, 0.2488], ["H", 0.6667, 0.6667, 0.2488], ["H", 0.6667, 0.1667, 0.2488], ["H", 0.8333, 0.5, 0.2488], ["H", 0.0, 0.8333, 0.2488], ["H", 1.0, 0.3333, 0.2488], ["O", 0.7418, 0.1458, 0.7182], ["Ta", 0.8016, 0.3255, 0.698], ["Si", 0.9064, 0.3645, 0.6359], ["O", 0.4733, 0.0345, 0.6156], ["Si", 0.1743, 0.6484, 0.6314], ["Si", 0.9757, 0.8763, 0.8878], ["N", 0.7981, 0.6927, 0.662], ["N", 0.0363, 0.8801, 0.6997], ["O", 0.4701, 0.1204, 0.7043], ["Si", 0.2867, 0.391, 0.9429], ["Ta", 0.1038, 0.3793, 0.8403], ["O", 0.4152, 0.8909, 0.6605], ["O", 0.1672, 0.2822, 0.8632], ["O", 0.1926, 0.6538, 0.6643], ["O", 0.7212, 0.5045, 0.9555], ["N", 0.2478, 0.9437, 0.7438], ["O", 0.2545, 0.1665, 0.7673], ["O", 0.6421, 0.381, 0.6148], ["O", 0.7332, 0.0413, 0.9607], ["Si", 0.1739, 0.1877, 0.8872], ["Si", 0.4761, 0.683, 0.9378], ["O", 0.6709, 0.2684, 0.8705], ["Si", 0.1223, 0.8821, 0.8321], ["Si", 0.1184, 0.2957, 0.6444], ["O", 0.7802, 0.7885, 0.9711], ["N", 0.996, 0.1722, 0.7173], ["N", 0.4806, 0.4141, 0.7444], ["O", 0.2989, 0.1484, 0.8796], ["Ta", 0.5698, 0.8778, 0.853], ["N", 0.7113, 0.2448, 0.8136], ["Ta", 0.6727, 0.5092, 0.7411], ["N", 0.9283, 0.3239, 0.85], ["O", 0.2208, 0.6778, 0.7979], ["N", 0.2492, 0.263, 0.9184], ["Si", 0.6955, 0.2935, 0.9036], ["N", 0.7742, 0.7126, 0.7226], ["Si", 0.305, 0.2911, 0.7432], ["O", 0.2136, 0.7368, 0.9172], ["O", 0.5087, 0.0542, 0.9647], ["O", 0.9903, 0.6238, 0.9515], ["Si", 0.8435, 0.7914, 0.6311], ["O", 0.0956, 0.2759, 0.612], ["O", 0.2742, 0.1629, 0.6127], ["Ta", 0.3699, 0.7423, 0.6851], ["Si", 0.6965, 0.7525, 0.8999], ["O", 0.1097, 0.3594, 0.8018], ["O", 0.8, 0.9591, 0.7489], ["Si", 0.0756, 0.3547, 0.7687], ["O", 0.0332, 0.0459, 0.9623], ["O", 0.4502, 0.6569, 0.7847], ["N", 0.7131, 0.4061, 0.7146], ["O", 0.4745, 0.8809, 0.7122], ["O", 0.1691, 0.7789, 0.8445], ["O", 0.5682, 0.525, 0.8212], ["N", 0.5932, 0.6284, 0.924], ["Ta", 0.0551, 0.08, 0.6952], ["Si", 0.389, 0.762, 0.7898], ["O", 0.1617, 0.3505, 0.9642], ["Si", 0.1804, 0.0011, 0.7706], ["O", 0.5667, 0.1464, 0.7604], ["O", 0.2197, 0.8101, 0.62], ["O", 0.0887, 0.5018, 0.7589], ["O", 0.7512, 0.4524, 0.7709], ["Si", 0.2549, 0.7114, 0.831], ["Si", 0.8289, 0.8289, 0.7492], ["O", 0.9882, 0.31, 0.6568], ["N", 0.0088, 0.9351, 0.6214], ["O", 0.8208, 0.649, 0.6147], ["Si", 0.1051, 0.7655, 0.9352], ["Ta", 0.8464, 0.9547, 0.9513], ["N", 0.7943, 0.9069, 0.9159], ["O", 0.3251, 0.5462, 0.9302], ["O", 0.216, 0.5728, 0.8485], ["Si", 0.0953, 0.5655, 0.7289], ["O", 0.8166, 0.2488, 0.6131], ["Si", 0.3952, 0.5662, 0.6382], ["N", 0.5208, 0.3677, 0.6679], ["Si", 0.584, 0.4764, 0.9369], ["Si", 0.753, 0.2329, 0.8466], ["O", 0.9853, 0.4412, 0.7089], ["Si", 0.3695, 0.8577, 0.9084], ["Ta", 0.3808, 0.1951, 0.6827], ["O", 0.0088, 0.8934, 0.7542], ["O", 0.6499, 0.1362, 0.9173], ["Ta", 0.7393, 0.2761, 0.7773], ["N", 0.2632, 0.2036, 0.7116], ["O", 0.264, 0.4347, 0.652], ["O", 0.1811, 0.8715, 0.9607], ["O", 0.8192, 0.7411, 0.8835], ["N", 0.4282, 0.8206, 0.824], ["N", 0.8448, 0.4203, 0.9139], ["N", 0.1315, 0.1626, 0.6587], ["Si", 0.5957, 0.0222, 0.9419], ["O", 0.4168, 0.8631, 0.8769], ["O", 0.8584, 0.9373, 0.6849], ["Ta", 0.447, 0.0004, 0.7365], ["O", 0.0446, 0.833, 0.9128], ["O", 0.2488, 0.6352, 0.7153], ["O", 0.7292, 0.8298, 0.6185], ["O", 0.4653, 0.6677, 0.6653], ["N", 0.4384, 0.4071, 0.9587], ["O", 0.6991, 0.0651, 0.8535], ["Ta", 0.3756, 0.1802, 0.9153], ["Si", 0.8513, 0.4657, 0.9459], ["N", 0.0249, 0.5175, 0.619], ["N", 0.8965, 0.2366, 0.7647], ["O", 0.0412, 0.6773, 0.732], ["O", 0.7538, 0.7169, 0.7745], ["N", 0.56, 0.3346, 0.9148], ["O", 0.4936, 0.5386, 0.6184], ["N", 0.156, 0.9487, 0.8025], ["N", 0.4936, 0.848, 0.9294], ["O", 0.4863, 0.6911, 0.9718], ["O", 0.0302, 0.0435, 0.8918], ["O", 0.2015, 0.3511, 0.7523], ["O", 0.3168, 0.6393, 0.6187], ["Si", 0.8564, 0.1231, 0.7368], ["O", 0.4365, 0.8739, 0.766], ["Ta", 0.6116, 0.6744, 0.8026], ["Si", 0.8547, 0.7901, 0.6912], ["Si", 0.1637, 0.0619, 0.6355], ["O", 0.3701, 0.0054, 0.9152], ["O", 0.5862, 0.7548, 0.8782], ["O", 0.673, 0.8262, 0.8266], ["Ta", 0.6896, 0.4773, 0.6477], ["Si", 0.0881, 0.8394, 0.7284], ["N", 0.2782, 0.0314, 0.6554], ["Si", 0.3537, 0.9534, 0.6378], ["N", 0.8406, 0.3592, 0.9735], ["N", 0.801, 0.3883, 0.6593], ["O", 0.0318, 0.894, 0.8556]]}, "definitions": "The barrier for holes is the channel's valence edge less the insulator's, and that for electrons is the insulator's conduction edge less the channel's. By our own rule, the glass's valence edge passes over one filled level for every 20 anions, which in oxides usually puts it 0.2 to 0.7 eV under the highest, and with nitrogen can put it further. Its conduction edge passes over up to as many empty levels that are spread over fewer than ten atoms.", "run_times": ["r²SCAN and HSE06 on the channel's crystal (4 atoms): 11 s on 16 vCPUs (Intel Xeon).", "melt, quench and vibrations of the glass with PET-MAD, 6 runs (115 atoms): 1,551 to 2,114 s each on 4 vCPUs (AMD EPYC).", "r²SCAN relaxation of the glass in the DFT code, 6 runs (115 atoms): 243 to 648 s each on 16 vCPUs (AMD EPYC, Intel Xeon).", "levels of the glass in the DFT code, once with HSE06 and twice with dielectric-dependent PBE0, 6 runs (115 atoms): 191 to 747 s each on 16 vCPUs (AMD EPYC, Intel Xeon).", "melt and quench of the insulator on the channel with PET-MAD, 10 runs (299 atoms): 1,146 to 1,755 s each on 16 vCPUs (AMD EPYC, Intel Xeon).", "r²SCAN relaxation of the stack in the DFT code, 10 runs (389 atoms): 468 to 1,079 s each on 16 vCPUs (AMD EPYC, Intel Xeon)."]}